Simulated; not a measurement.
{"material": "ZrO2 with Al on 6.25% of the cation sites and compensating vacancies on 1.56% of the O sites, with the dopants filling adjacent cation planes in turn, normal to the polar phase's c axis, stress-free", "wanted": "its permittivity, stiffness and piezoelectric constants", "series": ["ZrO2 with 2 Al on cation sites and 1 anion vacancy, in a cell of 32 formula units, stress-free: the dopants' arrangement changes", "ZrO2 with 2 X on cation sites and 1 anion vacancy, in a cell of 32 formula units, with the dopants filling adjacent cation planes in turn, normal to the polar phase's c axis, stress-free: the element X changes", "ZrO2 with 2n Al on cation sites and n anion vacancies, in a cell of 32 formula units, with the dopants filling adjacent cation planes in turn, normal to the polar phase's c axis, stress-free: the number n changes"], "method": "Plane-wave PAW DFT in our DFT code, at 0 K, in a neutral periodic cell of 32 formula units, Zr30Al2O63, with a smooth cutoff centred at 570 eV (510 in HSE06). Structures were searched with the learned potential PET-MAD, and relaxed on the forces of r²SCAN+rVV10. Vacancies and guest anions are on the lowest sites that a search of each stress-free phase found. The search for the tetragonal phase leans against forms in which Hf and Zr lose their eighth bond, so such a form can lie lower. The cell's edges are relaxed and its angles held, but for the monoclinic one. Values in r²SCAN, PBEsol, LDA and HSE06 are each relaxed again in that functional, on its own lattice. Gaps are between the last filled and the first empty level on four k-points that include Γ, after a search for lower electronic states. Optical permittivities and Born charges are by perturbation theory, on k-points that our DFT code refines. The ions' harmonic response, the stiffness and the Berry phases are by finite differences on the k-point (¼, ¼, ¼), and in HSE06 on those four points.", "definitions": "Permittivities are relative and at fixed strain, stiffnesses are at fixed field, and piezoelectric constants are the proper ones. All are those of one domain, with no part from moving walls, hopping defects or a change of phase. Axes 1, 2 and 3 are x, y and z, which lie along or near each cell's a, b and c. In the polar phase a is the long axis, and c points along the polarisation as counted from the fluorite structure. The tetragonal phase has a cell like the fluorite's, and its fourfold axis is that of its largest shift, which is usually a. d33f is along c, with the plane across it clamped. A mean is a third of the trace. The effective polar frequency is that at which one vibration with all the Born charges' strength would give the ions' part of the permittivity. The shifts are means along axis 3, for a field or a strain along it, and linearity is tested only there. Coordinations are Hoppe's effective ones.", "known_errors": ["Mean errors of r²SCAN+rVV10 against measurements at room temperature, with marks that were set beforehand: monoclinic and polar fluorites' static permittivity, 17% on 4 values (mark 25%); bulk yttria-stabilised zirconia's static permittivity, 21% on 4 values (mark 20%) and 44% on 1 change with doping, which misses; doped tetragonal and cubic films' static permittivity, 41% on 6 values (mark 25%), which misses; yttria-stabilised zirconia's optical permittivity, 9% on 1 value (mark 10%).", "For HfO2 and its alloys alone, the sizes were off by these amounts: static permittivity −31 to +145% (8 values).", "For ZrO2 and its alloys alone, the sizes were off by these amounts: static permittivity −11 to +27% (6 values); optical permittivity +9% (1 value).", "Laboratories differ by up to about half on these permittivities. Stiffnesses, piezoelectric constants, strained films and uncompensated vacancies weren't checked against measurements.", "Against denser k-meshes, in one or two doped cells, the semilocal permittivities, stiffnesses and e33 moved by 0.2% at most, and the shears' e by under 2%, but the one k-point splits tetragonal HfO2's two equal principal values by up to 6%.", "In 16 polar cells VASP, along our DFT code's patterns of shifts, differed on average by 2.9% in the ions' part of ε33, 3.7% in e33 and 0.6% in C33.", "In 3 doped hafnias, the standard deviation between two or three quasi-random arrangements was 0 to 2% in the monoclinic phase's mean static permittivity, 1 to 5% in the polar one's, 18 to 39% in the tetragonal one's and 7 to 43% in e33.", "In 5 doped zirconias, the standard deviation between two or three quasi-random arrangements was 0 to 1% in the monoclinic phase's mean static permittivity, 1 to 10% in the polar one's, 2 to 7% in the tetragonal one's and 3 to 32% in e33."], "phases": {"polar orthorhombic (Pca2₁)": {"mean_static_permittivity": {"r²SCAN+rVV10": 25.3, "r²SCAN": 26.4, "PBEsol": 26.4, "LDA": 24.7, "HSE06": 25.0}, "static_permittivity_11_22_33": {"r²SCAN+rVV10": [20.9, 26.7, 28.4], "r²SCAN": [21.4, 28.0, 29.9], "PBEsol": [22.1, 28.4, 28.7], "LDA": [20.8, 26.3, 26.9], "HSE06": [20.5, 26.5, 28.0]}, "mean_optical_permittivity": {"r²SCAN+rVV10": 4.93, "r²SCAN": 4.9, "PBEsol": 5.37, "LDA": 5.36, "HSE06": 4.57}, "e33_C_per_m2": {"r²SCAN+rVV10": -1.57, "r²SCAN": -1.66, "PBEsol": -1.41, "LDA": -1.56, "HSE06": -1.44}, "e31_C_per_m2": {"r²SCAN+rVV10": -1.89, "r²SCAN": -2.49, "PBEsol": -1.68, "LDA": -1.19, "HSE06": -2.4}, "e32_C_per_m2": {"r²SCAN+rVV10": -1.74, "r²SCAN": -1.83, "PBEsol": -1.63, "LDA": -1.58, "HSE06": -1.71}, "e15_C_per_m2": {"r²SCAN+rVV10": -0.29, "r²SCAN": -0.42, "PBEsol": -0.25, "LDA": -0.14, "HSE06": -0.38}, "e24_C_per_m2": {"r²SCAN+rVV10": 0.68, "r²SCAN": 0.59, "PBEsol": 0.76, "LDA": 0.81, "HSE06": 0.58}, "d33_pm_per_V": {"r²SCAN+rVV10": -2.3, "r²SCAN": -2.7, "PBEsol": -2.0, "LDA": -2.7, "HSE06": -1.8}, "d31_pm_per_V": {"r²SCAN+rVV10": -4.2, "r²SCAN": -7.7, "PBEsol": -3.5, "LDA": -1.3, "HSE06": -7.2}, "d32_pm_per_V": {"r²SCAN+rVV10": -2.4, "r²SCAN": -1.7, "PBEsol": -2.5, "LDA": -2.7, "HSE06": -1.7}, "d15_pm_per_V": {"r²SCAN+rVV10": -4.4, "r²SCAN": -8.4, "PBEsol": -3.8, "LDA": -1.8, "HSE06": -6.8}, "d24_pm_per_V": {"r²SCAN+rVV10": 8.8, "r²SCAN": 7.6, "PBEsol": 10.6, "LDA": 10.8, "HSE06": 7.6}, "d33f_pm_per_V": {"r²SCAN+rVV10": -4.16, "r²SCAN": -4.72, "PBEsol": -3.83, "LDA": -4.07, "HSE06": -3.78}, "C11_C22_C33_GPa": {"r²SCAN+rVV10": [325, 380, 379], "r²SCAN": [286, 376, 369], "PBEsol": [322, 366, 367], "LDA": [360, 385, 382], "HSE06": [287, 387, 385]}, "C23_C13_C12_GPa": {"r²SCAN+rVV10": [127, 97, 128], "r²SCAN": [123, 78, 113], "PBEsol": [125, 101, 128], "LDA": [133, 119, 147], "HSE06": [126, 79, 112]}, "C44_C55_C66_GPa": {"r²SCAN+rVV10": [76, 69, 112], "r²SCAN": [71, 57, 104], "PBEsol": [72, 68, 107], "LDA": [76, 77, 118], "HSE06": [76, 58, 104]}, "Hill_bulk_and_shear_moduli_GPa": {"r²SCAN+rVV10": [197, 97], "r²SCAN": [180, 89], "PBEsol": [195, 93], "LDA": [213, 100], "HSE06": [185, 92]}, "gap_eV": {"r²SCAN+rVV10": 4.33, "r²SCAN": 4.36, "PBEsol": 3.84, "LDA": 3.85, "HSE06": 5.51}, "lattice_constants_A": {"r²SCAN+rVV10": [5.259, 5.049, 5.072], "r²SCAN": [5.279, 5.059, 5.085], "PBEsol": [5.243, 5.039, 5.06], "LDA": [5.196, 5.005, 5.021], "HSE06": [5.265, 5.043, 5.072]}, "what_explains_them_in_r²SCAN+rVV10": {"volume_per_cation_site_A3": 33.66, "density_g_per_cm3": 5.856, "by_element": {"Al": {"coordination": 4.7, "bond_A": 1.878, "bader_charge_e": 2.58, "mean_born_charge_e": 3.27, "shift_against_O_pm_per_MV_per_cm": 1.11, "shift_against_O_pm_per_percent_of_strain": -2.31}, "Zr": {"coordination": 6.6, "bond_A": 2.14, "bader_charge_e": 2.69, "mean_born_charge_e": 5.33, "shift_against_O_pm_per_MV_per_cm": 0.98, "shift_against_O_pm_per_percent_of_strain": -1.07}, "O": {"coordination": 3.2, "bond_A": 2.118, "bader_charge_e": -1.36, "mean_born_charge_e": -2.64}}, "largest_shear_stress_that_the_held_shape_leaves_GPa": 1.0, "anions'_mean_polar_shift_A": 0.25, "vacancies'_and_guest_anions'_sites": [{"what": "anion vacancy", "bonded_sites": ["Al", "Al", "Zr"], "nearest_dopant_A": 2.0}], "effective_polar_frequency_per_cm": 299, "ions'_part_of_the_permittivity_33": {"linear": 23.5, "between fields of ±1 MV/cm": 23.6}, "with_the_ions_clamped": {"e33_C_per_m2": 0.61, "C33_GPa": 429}, "ions'_part_of_e33_C_per_m2": {"linear": -2.18, "between strains of ±0.5%": -2.19}}}, "tetragonal (P4₂/nmc)": {"mean_static_permittivity": {"r²SCAN+rVV10": 40.3, "r²SCAN": 45.2, "PBEsol": 43.9, "LDA": 36.2, "HSE06": 42.7}, "static_permittivity's_principal_values": {"r²SCAN+rVV10": [19.6, 47.6, 53.7], "r²SCAN": [19.5, 55.7, 60.3], "PBEsol": [21.1, 51.1, 59.6], "LDA": [21.8, 41.5, 45.4], "HSE06": [19.4, 52.9, 55.9]}, "mean_optical_permittivity": {"r²SCAN+rVV10": 4.98, "r²SCAN": 4.95, "PBEsol": 5.44, "LDA": 5.44, "HSE06": 4.62}, "Hill_bulk_and_shear_moduli_GPa": {"r²SCAN+rVV10": [183, 63]}, "gap_eV": {"r²SCAN+rVV10": 4.33, "r²SCAN": 4.33, "PBEsol": 3.9, "LDA": 3.92, "HSE06": 5.49}, "lattice_constants_A": {"r²SCAN+rVV10": [5.184, 5.069, 5.063], "r²SCAN": [5.21, 5.078, 5.076], "PBEsol": [5.163, 5.058, 5.052], "LDA": [5.095, 5.023, 5.013], "HSE06": [5.189, 5.062, 5.061]}, "share_of_Hf_and_Zr_with_eight_bonds_of_those_that_vacancies_allow": {"r²SCAN+rVV10": 0.95, "r²SCAN": 0.91, "PBEsol": 0.95, "LDA": 0.95, "HSE06": 0.88}, "what_explains_them_in_r²SCAN+rVV10": {"volume_per_cation_site_A3": 33.26, "density_g_per_cm3": 5.927, "by_element": {"Al": {"coordination": 4.0, "bond_A": 1.813, "bader_charge_e": 2.59, "mean_born_charge_e": 3.25, "shift_against_O_pm_per_MV_per_cm": 0.84}, "Zr": {"coordination": 6.5, "bond_A": 2.146, "bader_charge_e": 2.69, "mean_born_charge_e": 5.37, "shift_against_O_pm_per_MV_per_cm": 1.91}, "O": {"coordination": 3.1, "bond_A": 2.118, "bader_charge_e": -1.36, "mean_born_charge_e": -2.66}}, "largest_shear_stress_that_the_held_shape_leaves_GPa": 0.8, "anions'_mean_tetragonal_shift_along_a_b_c_A": [0.27, 0.06, 0.0], "vacancies'_and_guest_anions'_sites": [{"what": "anion vacancy", "bonded_sites": ["Zr", "Zr", "Zr", "Zr"], "nearest_dopant_A": 5.5}], "effective_polar_frequency_per_cm": 229, "ions'_part_of_the_permittivity_33": {"linear": 45.7, "between fields of ±1 MV/cm": 45.7}}}, "monoclinic (P2₁/c)": {"mean_static_permittivity": {"r²SCAN+rVV10": 19.4, "r²SCAN": 19.5, "PBEsol": 20.5, "LDA": 20.0, "HSE06": 18.7}, "static_permittivity's_principal_values": {"r²SCAN+rVV10": [16.5, 19.9, 21.8], "r²SCAN": [16.7, 19.8, 21.9], "PBEsol": [17.3, 21.0, 23.1], "LDA": [16.7, 20.9, 22.3], "HSE06": [16.3, 18.9, 20.9]}, "mean_optical_permittivity": {"r²SCAN+rVV10": 4.75, "r²SCAN": 4.72, "PBEsol": 5.16, "LDA": 5.16, "HSE06": 4.4}, "Hill_bulk_and_shear_moduli_GPa": {"r²SCAN+rVV10": [173, 79]}, "gap_eV": {"r²SCAN+rVV10": 4.16, "r²SCAN": 4.23, "PBEsol": 3.61, "LDA": 3.54, "HSE06": 5.39}, "lattice_constants_A": {"r²SCAN+rVV10": [5.313, 5.127, 5.186], "r²SCAN": [5.341, 5.146, 5.186], "PBEsol": [5.296, 5.117, 5.18], "LDA": [5.24, 5.074, 5.146], "HSE06": [5.326, 5.139, 5.167]}, "what_explains_them_in_r²SCAN+rVV10": {"angles_deg": [90.0, 90.0, 99.5], "volume_per_cation_site_A3": 34.83, "density_g_per_cm3": 5.659, "by_element": {"Al": {"coordination": 4.3, "bond_A": 1.879, "bader_charge_e": 2.58, "mean_born_charge_e": 3.29, "shift_against_O_pm_per_MV_per_cm": 0.9}, "Zr": {"coordination": 6.6, "bond_A": 2.134, "bader_charge_e": 2.68, "mean_born_charge_e": 5.24, "shift_against_O_pm_per_MV_per_cm": 0.57}, "O": {"coordination": 3.3, "bond_A": 2.118, "bader_charge_e": -1.36, "mean_born_charge_e": -2.6}}, "largest_shear_stress_that_the_held_shape_leaves_GPa": 1.5, "vacancies'_and_guest_anions'_sites": [{"what": "anion vacancy", "bonded_sites": ["Al", "Al", "Zr"], "nearest_dopant_A": 2.1}], "effective_polar_frequency_per_cm": 347, "ions'_part_of_the_permittivity_33": {"linear": 15.1, "between fields of ±1 MV/cm": 15.1}}}}, "changes": {"from": "ZrO2 with Al on 6.25% of the cation sites and compensating vacancies on 1.56% of the O sites, stress-free", "the polar phase's mean static permittivity": {"r²SCAN+rVV10": -4.2, "r²SCAN": -3.3, "PBEsol": -4.8, "LDA": -6.3, "HSE06": -3.1, "methods_agree_on_the_sign": "yes"}, "the polar phase's e33, in C/m²": {"r²SCAN+rVV10": -0.16, "r²SCAN": -0.59, "PBEsol": 0.08, "LDA": 0.48, "HSE06": -0.5, "methods_agree_on_the_sign": "no"}, "the polar phase's d33 with its plane clamped, in pm/V": {"r²SCAN+rVV10": 0.03, "r²SCAN": -1.75, "PBEsol": 1.32, "LDA": 4.14, "HSE06": -1.28, "methods_agree_on_the_sign": "no"}, "the tetragonal phase's mean static permittivity": {"r²SCAN+rVV10": -1.2, "r²SCAN": -1.9, "PBEsol": -0.4, "LDA": -0.2, "HSE06": -2.7, "methods_agree_on_the_sign": "too close to tell"}, "the monoclinic phase's mean static permittivity": {"r²SCAN+rVV10": 0.4, "r²SCAN": 0.2, "PBEsol": 0.6, "LDA": 1.1, "HSE06": 0.1, "methods_agree_on_the_sign": "too close to tell"}}, "r²SCAN+rVV10_structure_of_the_polar_phase": {"cell_A": [[10.517, 0.0, 0.0], [0.0, 10.098, 0.0], [0.0, 0.0, 10.143]], "fractional_positions": {"Al": "0.9475 0.9720 0.9685; 0.2605 0.2551 0.9962", "Zr": "0.9875 0.9915 0.5037; 0.0121 0.7609 0.7546; 0.0193 0.7608 0.2500; 0.9885 0.4872 0.9978; 0.9865 0.4948 0.5021; 0.0176 0.2571 0.7554; 0.0156 0.2614 0.2571; 0.7583 0.9958 0.7430; 0.7750 0.9923 0.2439; 0.7334 0.7529 0.9994; 0.7357 0.7587 0.4983; 0.7649 0.4912 0.7513; 0.7682 0.4930 0.2511; 0.7402 0.2553 0.0025; 0.7355 0.2600 0.5007; 0.4838 0.9944 0.9993; 0.4846 0.9903 0.5030; 0.5096 0.7571 0.7494; 0.5170 0.7598 0.2518; 0.4867 0.4905 0.0019; 0.4830 0.4931 0.5000; 0.5135 0.2604 0.7520; 0.5183 0.2582 0.2508; 0.2561 0.0028 0.7602; 0.2688 0.9932 0.2505; 0.2324 0.7603 0.0033; 0.2347 0.7595 0.5051; 0.2619 0.4925 0.7538; 0.2653 0.4901 0.2435; 0.2379 0.2578 0.4998", "O": "0.8509 0.8599 0.8677; 0.8836 0.8557 0.6208; 0.8669 0.8573 0.3688; 0.8956 0.8563 0.1106; 0.9263 0.5968 0.8290; 0.8171 0.5906 0.5726; 0.9323 0.5934 0.3254; 0.8185 0.5890 0.0731; 0.8659 0.3542 0.8756; 0.8862 0.3568 0.6264; 0.8689 0.3562 0.3761; 0.8916 0.3559 0.1266; 0.9325 0.0869 0.8213; 0.8185 0.0922 0.5693; 0.9390 0.0919 0.3239; 0.8521 0.0948 0.0667; 0.6057 0.8914 0.8729; 0.6328 0.8916 0.6230; 0.6174 0.8957 0.3740; 0.6430 0.8932 0.1226; 0.6776 0.6564 0.8208; 0.5666 0.6605 0.5690; 0.6828 0.6585 0.3214; 0.5674 0.6584 0.0737; 0.6161 0.3915 0.8762; 0.6339 0.3944 0.6254; 0.6165 0.3930 0.3756; 0.6415 0.3911 0.1248; 0.6816 0.1577 0.8264; 0.5708 0.1570 0.5756; 0.6907 0.1595 0.3177; 0.5781 0.1531 0.0755; 0.3538 0.8633 0.8761; 0.3822 0.8590 0.6270; 0.3672 0.8561 0.3761; 0.3920 0.8614 0.1242; 0.4296 0.5899 0.8241; 0.3188 0.5929 0.5753; 0.4315 0.5897 0.3188; 0.3177 0.5901 0.0709; 0.3604 0.3528 0.8824; 0.3849 0.3580 0.6274; 0.3644 0.3578 0.3746; 0.3936 0.3580 0.1258; 0.4305 0.0940 0.8233; 0.3179 0.0948 0.5805; 0.4349 0.0943 0.3281; 0.3148 0.1033 0.0743; 0.0932 0.8953 0.8954; 0.1335 0.8952 0.6356; 0.1169 0.8925 0.3829; 0.1479 0.8822 0.1384; 0.1800 0.6658 0.8229; 0.0677 0.6596 0.5776; 0.1844 0.6549 0.3285; 0.0761 0.6402 0.0853; 0.1100 0.4084 0.8620; 0.1373 0.3921 0.6186; 0.1150 0.3964 0.3673; 0.1436 0.3404 0.1071; 0.1797 0.1653 0.8528; 0.0726 0.1552 0.5820; 0.1800 0.1558 0.3246"}}, "run_times": ["one phase's search with PET-MAD, and its r²SCAN+rVV10 relaxations in our DFT code, 6 runs (95 atoms): 330 to 1,607 s each on 8 vCPUs (Intel Xeon).", "r²SCAN+rVV10 relaxations and responses to fields and strains, for 3 phases, in our DFT code (95 atoms): 5,222 s on 16 vCPUs (Intel Xeon).", "the phases relaxed again in r²SCAN, in our DFT code, with steps from PET-MAD (95 atoms): 172 s on 8 vCPUs (Intel Xeon).", "r²SCAN relaxations and responses to fields and strains, for 3 phases, in our DFT code (95 atoms): 3,322 s on 16 vCPUs (Intel Xeon).", "the phases relaxed again in PBEsol, in our DFT code, with steps from PET-MAD (95 atoms): 92 s on 8 vCPUs (Intel Xeon).", "PBEsol relaxations and responses to fields and strains, for 3 phases, in our DFT code (95 atoms): 864 s on 16 vCPUs (Intel Xeon).", "the phases relaxed again in LDA, in our DFT code, with steps from PET-MAD (95 atoms): 170 s on 8 vCPUs (Intel Xeon).", "LDA relaxations and responses to fields and strains, for 3 phases, in our DFT code (95 atoms): 1,627 s on 16 vCPUs (Intel Xeon).", "HSE06 relaxations and responses to fields and strains, for 3 phases, in our DFT code (95 atoms): 325 s on one H100."]}